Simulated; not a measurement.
{"formula": "YMg5Ni", "space_group": "Cmcm", "property": "relaxed structure and formation energy", "method": {"name": "r²SCAN", "program": "dft", "known_error": "On alloys and other crystals with few anions or none in our tests, it missed measured formation enthalpies by 0.05 eV per atom and volumes by 1.5% on average. Its competing phases and elements may have used any of our builds. Put on one zero, their energies agreed within 0.13 meV per atom in nine of ten, but about one magnetic run in fifty ended in another state."}, "notes": ["A learned potential took the relaxation's first steps, and DFT finished it. No distortion of lower symmetry was looked for, except any that an order of spins or orbitals brings, so the crystal may be unstable against one.", "The hull is built from a list of measured and predicted phases of these elements, in the same method. Most of those were relaxed by a learned potential and then loosely by DFT, which in a few left the potential's cell as it was.", "In our tests the cohesive energies of 22 transition metals missed by 0.4 eV per atom on average, and a compound carries its elements' errors in proportion.", "The states at the Fermi level are averaged over about 0.1 eV.", "A label such as Mg1 counts that element's sites, in the structure's order.", "The formation energy is relative to hcp Y (ferromagnetic in r²SCAN, unlike the real metal; the moments lower that metal by about 40 meV per Y atom), hcp Mg and ferromagnetic fcc Ni.", "Our list of phases has no other structure of this formula, so none was compared."], "structure": {"cell": {"a": 4.277, "b": 9.955, "c": 14.022}, "sites": [["Y", "4c", 0, 0.1073, 0.25], ["Mg", "4a", 0, 0, 0], ["Mg", "8f", 0, 0.2971, 0.5769], ["Mg", "8f", 0, 0.3981, 0.1431], ["Ni", "4c", 0, 0.8144, 0.25]], "relaxed_in": "r²SCAN", "before_relaxation": {"source": "a guess, made by putting other elements into another crystal's structure, and relaxing or resizing it with learned potentials", "space_group": "Cmcm", "cell": {"a": 4.089, "b": 10.13, "c": 14.476}, "sites": [["Y", "4c", 0, 0.1101, 0.25], ["Mg", "4a", 0, 0, 0], ["Mg", "8f", 0, 0.2987, 0.5769], ["Mg", "8f", 0, 0.3983, 0.1449], ["Ni", "4c", 0, 0.8059, 0.25]]}}, "values": {"formation_energy_eV_per_atom": -0.129, "energy_above_hull_meV_per_atom": 0, "cohesive_energy_eV_per_atom": 2.6, "band_gap_eV": 0.0, "states_at_fermi_level_per_eV_per_atom": 0.47, "unenhanced_sommerfeld_coefficient_mJ_per_K2_per_mol_of_atoms": 1.12, "density_g_per_cm3": 2.99, "volume_Å3_per_atom": 21.32, "magnetic_order": "none", "dimensions_of_bonding": 3, "is_polar": false, "nearest_neighbours_Å": {"Mg–Ni": 2.67, "Y–Ni": 2.92, "Mg–Mg": 3.0}, "neighbours": {"Y": "3 Ni (1 at 2.92 and 2 at 2.97 Å) and 12 Mg at 3.26 to 3.66 Å", "Mg1": "10 Mg (4 at 3.10, 4 at 3.13 and 2 at 3.15 Å) and 2 Y at 3.66 Å", "Mg2": "1 Ni at 2.67 Å, 9 Mg at 3.04 to 3.25 Å and 2 Y at 3.37 Å [cuboctahedron]", "Mg3": "2 Ni at 2.74 Å, 7 Mg at 3.00 to 3.25 Å and 3 Y (1 at 3.26 and 2 at 3.34 Å) [distorted cuboctahedron]", "Ni": "6 Mg (2 at 2.67 and 4 at 2.74 Å) and 3 Y (1 at 2.92 and 2 at 2.97 Å)"}, "lowest_mixture_of_other_formulas": [{"formula": "Y2Mg3Ni2", "space_group": "Cmmm", "share_of_atoms": 0.5, "formation_energy_eV_per_atom": -0.248, "structure_is_by_analogy": true}, {"formula": "Mg", "share_of_atoms": 0.5}], "energy_above_that_mixture_meV_per_atom": -5}, "notes_on_the_results": {"notes": ["No lower state came from starting with parallel or opposed spins."]}, "run_times": {"relaxation_and_ground_state": ["The learned potential PET-OMat, first guess at the structure, which DFT may not use (14 atoms): 10 s on 4 vCPUs (AMD EPYC).", "r²SCAN single point, 3 runs (14 atoms): from 17 s (120 k-points, light settings) to 21 s (40 k-points, spin-polarised) on 4 vCPUs (AMD EPYC), summing to 56 s.", "r²SCAN single point, 8 runs: from 11 s (14 atoms, 300 k-points) to 38 s (28 atoms, 90 k-points, spin-polarised, light settings) on 16 vCPUs (AMD EPYC), summing to 2.6 min.", "r²SCAN relaxation, 2 runs (14 atoms, 6 steps): 17 s (180 k-points) and 27 s (300 k-points) on 16 vCPUs (AMD EPYC).", "r²SCAN single point with band energies (14 atoms, 160 k-points, bands at 147 k-points): 16 s on 16 vCPUs (AMD EPYC).", "Together these used 62 vCPU-minutes."]}}